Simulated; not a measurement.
{"formula": "Mg6AlSn", "space_group": "P4/mmm", "property": "relaxed structure and formation energy", "method": {"name": "r²SCAN", "program": "dft", "known_error": "On alloys and other crystals with few anions or none in our tests, it missed measured formation enthalpies by 0.05 eV per atom and volumes by 1.5% on average. Its competing phases and elements may have used any of our builds. Put on one zero, their energies agreed within 0.13 meV per atom in nine of ten, but about one magnetic run in fifty ended in another state."}, "notes": ["A learned potential took the relaxation's first steps, and DFT finished it. No distortion of lower symmetry was looked for, except any that an order of spins or orbitals brings, so the crystal may be unstable against one.", "The values with spin–orbit coupling rest on a further run, with no atom moved. All the others leave it out.", "The hull is built from a list of measured and predicted phases of these elements, in the same method. Most of those were relaxed by a learned potential and then loosely by DFT, which in a few left the potential's cell as it was.", "The states at the Fermi level are averaged over about 0.1 eV.", "A label such as Mg1 counts that element's sites, in the structure's order.", "The formation energy is relative to hcp Mg, fcc Al and grey Sn.", "r²SCAN puts grey tin, the reference for Sn, about 0.1 eV per atom too far below white tin, the metal (against the real difference in Mehl et al., arXiv:2010.07168). So a metal's formation energy can be about 0.1 eV too high for each Sn atom, as our fit to measured intermetallics also finds, with a wide scatter. That changes its energy above the hull only where elemental Sn is a competing phase."], "caution": "Some of these results are doubtful; see the notes after them.", "structure": {"cell": {"a": 4.409, "c": 8.838}, "sites": [["Mg", "1a", 0, 0, 0], ["Mg", "1b", 0, 0, 0.5], ["Mg", "4i", 0, 0.5, 0.2417], ["Al", "1c", 0.5, 0.5, 0], ["Sn", "1d", 0.5, 0.5, 0.5]], "relaxed_in": "r²SCAN", "before_relaxation": {"source": "a calculated one from the Alexandria database", "space_group": "P4/mmm", "cell": {"a": 4.435, "c": 8.891}, "sites": [["Mg", "1a", 0, 0, 0], ["Mg", "1b", 0, 0, 0.5], ["Mg", "4i", 0, 0.5, 0.2421], ["Al", "1c", 0.5, 0.5, 0], ["Sn", "1d", 0.5, 0.5, 0.5]]}}, "values": {"formation_energy_eV_per_atom": -0.066, "energy_above_hull_meV_per_atom": 37, "cohesive_energy_eV_per_atom": 2.21, "band_gap_eV": 0.0, "states_at_fermi_level_per_eV_per_atom": 0.37, "unenhanced_sommerfeld_coefficient_mJ_per_K2_per_mol_of_atoms": 0.87, "density_g_per_cm3": 2.82, "volume_Å3_per_atom": 21.48, "magnetic_order": "none", "formation_energy_with_spin_orbit_eV_per_atom": -0.066, "band_gap_with_spin_orbit_eV": 0.0, "states_at_fermi_level_with_spin_orbit_per_eV_per_atom": 0.37, "dimensions_of_bonding": 3, "is_polar": false, "nearest_neighbours_Å": {"Mg–Al": 3.07, "Mg–Mg": 3.07, "Mg–Sn": 3.12}, "neighbours": {"Mg1": "8 Mg at 3.07 Å and 4 Al at 3.12 Å [cuboctahedron]", "Mg2": "4 Sn at 3.12 Å and 8 Mg at 3.17 Å", "Mg3": "8 Mg (2 at 3.07, 4 at 3.12 and 2 at 3.17 Å), 2 Al at 3.07 Å and 2 Sn at 3.17 Å [cuboctahedron]", "Al": "12 Mg (8 at 3.07 and 4 at 3.12 Å) [cuboctahedron]", "Sn": "12 Mg (4 at 3.12 and 8 at 3.17 Å) [cuboctahedron]"}, "lowest_mixture_of_other_formulas": [{"formula": "Mg2Sn", "space_group": "Fm-3m", "share_of_atoms": 0.375, "formation_energy_eV_per_atom": -0.26, "structure_is_from": "the Materials Project"}, {"formula": "Mg3Al2", "space_group": "P4_132", "share_of_atoms": 0.312, "formation_energy_eV_per_atom": -0.018, "structure_is_from": "OQMD"}, {"formula": "Mg", "share_of_atoms": 0.312}], "energy_above_that_mixture_meV_per_atom": 37}, "notes_on_the_results": {"notes": ["Learned potentials relaxed some other structures of this formula and put them higher, and DFT didn't calculate them, so one may still be lower. The nearest is in space group Amm2, and is estimated to lie about 55 meV per atom higher.", "The relaxed crystal is itself among the listed phases, one from Alexandria.", "No moments survive from a start with parallel spins."]}, "run_times": {"relaxation_and_ground_state": ["The learned potential PET-MAD, first guess at the structure, which DFT may not use (8 atoms): 15 s on 4 vCPUs (AMD EPYC).", "r²SCAN single point, 4 runs (8 atoms): from 6 s (192 k-points, light settings) to 12 s (192 k-points, spin-polarised, light settings) on 4 vCPUs (AMD EPYC), summing to 37 s.", "r²SCAN relaxation (8 atoms, 216 k-points, 5 steps): 17 s on 4 vCPUs (AMD EPYC).", "r²SCAN single point with band energies (8 atoms, 294 k-points, bands at 144 k-points): 6 s on 16 vCPUs (AMD EPYC).", "r²SCAN single point with density of states (8 atoms, 128 k-points, 1,024-point k-mesh for the density of states): 14 s on 4 vCPUs (AMD EPYC).", "r²SCAN+SOC single point with density of states (8 atoms, 128 k-points, 1,024-point k-mesh for the density of states): 13 s on 16 vCPUs (AMD EPYC).", "Together these used 11 vCPU-minutes."]}}